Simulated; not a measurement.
{"formula": "Sr7H12Br2", "space_group": "P-6", "property": "refractive index and optical absorption", "method": {"name": "r²SCAN by independent particles, moved to HSE06's gap, without excitons, local fields, phonons or spin–orbit coupling", "program": "dft", "known_error": "In our tests on 54 crystals with direct gaps over 1.2 eV, it missed the refractive index measured below the gap by 3% on average, while Abbe numbers were about a quarter too high, and absorption near the edge was often only half the measured."}, "notes": ["The onsets rest on HSE06's gap, which is too narrow in such halides, and leave out excitons, which lower a real edge and so take back part of that error. In our tests on five, that gap lay from 1.5 eV under the measured edge of absorption to 0.3 above it.", "Coordinates of k are in the reciprocal axes of the conventional cell.", "The remaining notes are on the crystal's structure and ground state.", "The gap in r²SCAN is typically 20 to 30% too narrow, by our tests."], "values": {"refractive_index_at_long_wavelengths": 1.9, "electronic_permittivity": 3.61, "refractive_index_at_589_nm": 1.95, "refractive_index_at_589_nm_by_polarisation": {"across c": 1.96, "along c": 1.94}, "birefringence_at_long_wavelengths": 0.018, "birefringence_at_589_nm": 0.024, "abbe_number": 23, "onset_of_direct_absorption_at_1_per_μm_eV": 4.94, "onset_above_band_gap_eV": 0.15, "onset_of_direct_absorption_at_10_per_μm_eV": 5.19, "direct_absorption_at_589_nm_per_μm": 0, "efficiency_of_an_ideal_solar_cell_0.5_μm_thick_by_direct_absorption_percent": 0.0}, "structure": {"cell": {"a": 10.047, "c": 4.003}, "sites": [["Sr", "1a", 0, 0, 0], ["Sr", "3j", 0.4079, 0.1001, 0], ["Sr", "3k", 0.1098, 0.7169, 0.5], ["H", "3j", 0.121, 0.2746, 0], ["H", "3j", 0.4236, 0.3622, 0], ["H", "3k", 0.0501, 0.4396, 0.5], ["H", "3k", 0.2135, 0.1088, 0.5], ["Br", "1c", "1/3", "2/3", 0], ["Br", "1f", "2/3", "1/3", 0.5]], "relaxed_in": "r²SCAN", "starting_structure": "a calculated one from the Materials Project"}, "ground_state": {"method": "r²SCAN", "program": "dft", "energy_above_hull_meV_per_atom": 0, "magnetic_order": "none"}, "notes_on_the_results": {"notes": ["Every transition is moved up by 0.56 eV, which makes the least direct gap 4.94 eV, as in HSE06. The band gap in HSE06 is 4.79 eV, and without phonons nothing is absorbed between the two.", "The transition across r²SCAN's least direct gap, at a point near k = (0.17, 0, 0), is weak: its Kane energy 2|p|²/m is 0.73 eV, as a mean over polarisations (1.1 across c and 0.00 along c). That is summed over the 2 transitions within about 0.03 eV of the lowest. The first transition at that point whose mean Kane energy is 1 eV or more lies 0.34 eV higher.", "Some polarisation reaches 1 per μm at 4.94 eV, and at 5.32 eV all of them do, a spread of 0.39 eV. By axis, it is first reached at 4.94 eV across c and 5.32 eV along c.", "Up to 12 eV, the mean ε₂, smoothed, has a peak of 6.7 at 6.2 eV."]}, "run_times": {"this_property": ["HSE06 single point with band energies (21 atoms, 20 k-points, bands at 5 k-points): 21 s on 16 vCPUs (AMD EPYC).", "r²SCAN single point with independent-particle optics, 2 runs (21 atoms, 63 k-points): 17 s (1 k-point for the optics, 75 empty bands) and 7.2 min (106 empty bands) on 4 vCPUs (AMD EPYC).", "Together these used 35 vCPU-minutes."]}}